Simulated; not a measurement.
{"formula": "Cs2SrCaBi2", "space_group": "P-4m2", "property": "spin–orbit splittings at the band edges", "method": {"name": "r²SCAN with spin–orbit coupling", "program": "dft", "known_error": "In our tests on 11 semiconductors with no atom heavier than tellurium, r²SCAN's split-off energies were typically 5% under the measured ones (in Carrier and Wei, arXiv:cond-mat/0403409), while its gaps are usually too narrow, and its spin splittings have had only one test against measurement (Sakano et al., arXiv:1205.3005)."}, "notes": ["The bands, and so the gap, were made self-consistent with spin–orbit coupling, with no atom moved.", "Coordinates of k are in the reciprocal axes of the conventional cell.", "The remaining notes are on the crystal's structure and ground state.", "Without spin–orbit coupling, the gap in r²SCAN+rVV10 of a compound of Pb, Bi or Po can be far wider than the real one, as it is in PbTe and Bi₂Te₃.", "With spin–orbit coupling a gap in r²SCAN+rVV10 is usually too narrow, so it needn't be nearer the real one than the gap without."], "values": {"r²SCAN_gap_without_the_coupling_eV": 1.51, "r²SCAN_gap_with_the_coupling_eV": 1.14, "valence_top_at": "near k = (0.01, 0.01, 0)", "conduction_bottom_at": "Γ", "valence_spin_splitting_meV": 5, "valence_spin_splitting_coefficient_α_eV_Å": 0.14, "conduction_spin_splitting_meV": 0, "conduction_spin_splitting_coefficient_α_eV_Å": "under 0.05"}, "structure": {"cell": {"a": 5.61, "c": 8.922}, "sites": [["Cs", "2g", 0, 0.5, 0.3667], ["Sr", "1a", 0, 0, 0], ["Ca", "1b", 0.5, 0.5, 0], ["Bi", "2g", 0, 0.5, 0.8041]], "relaxed_in": "r²SCAN+rVV10", "starting_structure": "a calculated one from the Open Quantum Materials Database"}, "ground_state": {"method": "r²SCAN+rVV10", "program": "dft", "energy_above_hull_meV_per_atom": 8, "magnetic_order": "none"}, "notes_on_the_results": {"notes": ["Without the coupling, the valence edge at M has three levels within 127 meV. With it, the second pair of levels there lies 71 meV lower than the first, and the third 755 meV lower. The closest fit to one threefold level has a split-off energy of 712 meV. That doesn't count as a value, since without the coupling another level lies only 236 meV beyond them, and may be among those pairs.", "Without the coupling, the conduction edge isn't a threefold level that lies clear of the other bands, so it gets no split-off energy.", "Spins at the valence edge: the band's two branches lie 4.5 meV apart. The edge lies 0.016 Å⁻¹ from Γ, where time reversal makes them meet, and 1.0 meV higher than the band there. Near Γ they part by 2αk, with a linear coefficient α of 0.14 eV Å across [0 0 1] and next to nothing along it. The two branches carry next to no spin.", "Spins at the conduction edge: the band's two branches lie within 1 meV of each other. Near Γ they have no splitting that is linear in k, or one with a coefficient under 0.05 eV Å. The fit gives about 0.011, which is too small to be resolved here."]}, "run_times": {"this_property": ["r²SCAN single point, 2 runs (6 atoms): 9 s (36 k-points) and 14 s (150 k-points) on 4 vCPUs (Intel Xeon).", "r²SCAN single point with band energies, 2 runs (6 atoms, 36 k-points): 15 s (bands at 16 k-points) and 20 s (bands at 44 k-points) on 4 vCPUs (Intel Xeon).", "r²SCAN+SOC single point with band energies (6 atoms, 36 k-points, with a search for the band edges over many further k-points): 42 s on 16 vCPUs (Intel Xeon).", "Together these used 15 vCPU-minutes."]}}